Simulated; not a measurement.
{"formula": "C13H18BrNO2", "space_group": "P-1", "property": "Bader charges", "method": {"name": "r²SCAN+rVV10, with Bader's analysis of the density", "program": "our DFT code", "known_error": "In our tests on over 100 crystals, our DFT code's and VASP's mean charges of an element differed by 0.01 e in the median, and by about 0.3 e at most, in perchlorates, where our DFT code's match a calculation with all the electrons."}, "notes": ["Sites are numbered by element in the order of the structure's list, and are given only where an element's atoms differ by 0.05 e or more.", "A Bader charge is not an oxidation state: in a salt it's usually smaller, and in an alloy it also counts how the atoms share the space.", "Our own script averages the atoms' charges, and gives any maximum of the density on a bond between two like atoms of a non-metal or metalloid to those atoms.", "The remaining notes are on the crystal's structure and ground state.", "In a crystal of molecules, the gap in r²SCAN+rVV10 was typically 35 to 45% narrower than by G₀W₀ in our tests."], "structure": {"cell": {"a": 5.469, "b": 7.281, "c": 16.75, "alpha": 92.09, "beta": 98.33, "gamma": 107.33}, "sites": [["C", "2i", 0.0042, 0.3252, 0.2169], ["C", "2i", 0.0178, 0.1662, 0.8225], ["C", "2i", 0.0445, 0.7288, 0.7059], ["C", "2i", 0.1561, 0.322, 0.3594], ["C", "2i", 0.1634, 0.8327, 0.3253], ["C", "2i", 0.2078, 0.6825, 0.9266], ["C", "2i", 0.2146, 0.7234, 0.8494], ["C", "2i", 0.2189, 0.9019, 0.2432], ["C", "2i", 0.2583, 0.4293, 0.2076], ["C", "2i", 0.4043, 0.9009, 0.3899], ["C", "2i", 0.4079, 0.4237, 0.3509], ["C", "2i", 0.447, 0.7329, 0.9888], ["C", "2i", 0.4551, 0.4768, 0.2741], ["H", "2i", 0.0088, 0.8845, 0.3435], ["H", "2i", 0.0256, 0.6122, 0.9471], ["H", "2i", 0.1111, 0.1596, 0.9494], ["H", "2i", 0.1037, 0.3228, 0.8261], ["H", "2i", 0.0902, 0.6747, 0.32], ["H", "2i", 0.1455, 0.0261, 0.0941], ["H", "2i", 0.1682, 0.102, 0.8118], ["H", "2i", 0.1834, 0.8098, 0.0829], ["H", "2i", 0.2397, 0.8081, 0.6976], ["H", "2i", 0.2919, 0.0601, 0.248], ["H", "2i", 0.3021, 0.4741, 0.1489], ["H", "2i", 0.3728, 0.8488, 0.2254], ["H", "2i", 0.3701, 0.8412, 0.4475], ["H", "2i", 0.4033, 0.7961, 0.8335], ["H", "2i", 0.3494, 0.4423, 0.7332], ["H", "2i", 0.4703, 0.0581, 0.4009], ["H", "2i", 0.4376, 0.5373, 0.5974], ["H", "2i", 0.4364, 0.143, 0.6289], ["O", "2i", 0.3335, 0.216, 0.0341], ["O", "2i", 0.4172, 0.7215, 0.0621], ["N", "2i", 0.0521, 0.8817, 0.0971], ["Br", "2i", 0.0829, 0.2514, 0.4635]], "relaxed_in": "r²SCAN+rVV10", "starting_structure": "a measured one from the Crystallography Open Database"}, "values": {"mean_charges_e": {"C": 0.13, "H": 0.12, "O": -1.28, "N": -1.2, "Br": -0.09}, "charges_of_unlike_sites_e": {"C1": -0.01, "C2": 0.33, "C3": -0.01, "C4": -0.12, "C5": 0.03, "C6": -0.05, "C7": -0.06, "C8": 0.02, "C9": -0.04, "C10": -0.01, "C11": 0.0, "C12": 1.72, "C13": -0.04, "H1": -0.01, "H2": 0.08, "H3": 0.53, "H4": 0.04, "H5": 0.0, "H6": 0.48, "H7": 0.04, "H8": 0.52, "H9": 0.07, "H10": 0.0, "H11": 0.13, "H12": 0.01, "H13": 0.02, "H14": 0.06, "H15": 0.06, "H16": 0.0, "H17": 0.08, "H18": -0.01}, "mean_basin_volumes_Å3": {"C": 9.6, "H": 5.8, "O": 17.4, "N": 13.3, "Br": 37.0}}, "ground_state": {"method": "r²SCAN+rVV10", "program": "our DFT code", "energy_above_hull_meV_per_atom": 159, "magnetic_order": "none"}, "run_times": {"this_property": ["Our DFT code, r²SCAN+rVV10 single point with Bader charges (70 atoms, 70 k-points): 41 s on 16 vCPUs (AMD EPYC)."]}}